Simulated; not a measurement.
{"subject": "A step of wet etching: the Ge–O bond of Ge(OGeH₃)(OH)₂–OGeH₃, attacked in water by HF with H₃O⁺, with 3 further water molecules", "context": "The cluster is a free molecule that stands for one site of GeO₂, with no lattice to hold it. The etchant is met in acidified HF. Clusters and etchants are crossed systematically, so this needn't be a workable etch, and one step's rate isn't a film's etch rate.", "cluster_smiles": "[OH][Ge:1]([OH])([O][GeH3])[O:2][GeH3]", "etchant_smiles": "[FH:3].[OH3+]", "numbered_atoms": "1 is the centre, 2 leaves it, and 3 or an atom like it attacks. Protons on N, O, S and halogens are free to move, so the names are of the starting forms.", "total_charge": 1, "method": {"search": "A learned potential (OrbMol-v2), with a correction for the solvent that we fitted to DFT, searched at random for the complexes, intermediates and saddles, with protons passing directly or by way of the other molecules. It kept only paths on which the named etchant breaks the named bond, though a water may bind the centre too, and which leave the cluster's other bonds whole. So an attack by another of the molecules, on another bond or on a capping group may be faster. Most of that search ran on a quicker network that we taught to copy the potential, which then refined the lowest. All structures are closed shells, so no path by way of radicals, or of the solid's own electrons and holes, was searched.", "structures_and_vibrations": "B3LYP-D4 in PySCF, in a C-PCM continuum of water with SMD's radii (but at least 2 Å for metals), then converged the lowest candidates, followed each saddle downhill to both its ends by relaxations in short steps, and gave the vibrations, by differences of its forces. Its basis is def2-SVP on H to F, and def2-TZVP on heavier atoms without the main groups' f functions, with diffuse functions on N, chalcogens and halogens. Every structure, vibration and energy here is from DFT or beyond. ", "energies": "Final energies are single points by PySCF, in the def2-TZVPD basis with density fitting, in SMD's continuum of water at 25 °C, with SMD18's radii for Br and I and at least 2 Å for each metal. Elements past Kr have def2's scalar-relativistic core potentials, and there is no other relativity, no spin–orbit coupling and no counterpoise correction. The second continuum is C-PCM, with 1.2 times the van der Waals radii (1.32 Å for H, and at least 2.4 Å for metals) and no surface tensions. The values in a vacuum are on the same structures. There most ions with two or more negative charges don't bind their last electrons, which only the basis holds in. CCSD(T) is a composite estimate of its basis limit in a vacuum, with ωB97M-V's solvation energy added: Hartree–Fock in quadruple zeta, MP2's correlation extrapolated from triple and quadruple zeta (both by PySCF), and Psi4's DLPNO-CCSD(T) less its local MP2 in triple zeta, with its normal cut-offs, but for a tight one on pairs and looser ones on triples. The bases are jun-cc-pV(n+d)Z for H, B to F and Al to Cl, cc-pwCVnZ for the d block, and aug-cc-pwCVnZ less its highest diffuse shell for the heavier p block, with core potentials from Cu on. The d block's outer cores and the heavier p block's d shells are correlated, and other cores are frozen. On 14 small reactions of ours, the local approximation was 0.014 eV (0.6% of their mean size) from canonical CCSD(T) on average, and at most 0.04 eV (3%), and bound every complex a little too weakly.", "charges_and_bond_orders": "Charges, Wiberg's bond orders (both in intrinsic atomic orbitals) and frontier levels are ωB97M-V's in SMD. Atoms are numbered by their lines in that point's own structure, and angles are in degrees.", "free_energies": "A free energy adds to each method's energy the zero-point and thermal terms of a rigid rotor and harmonic oscillator, with Grimme's free-rotor entropy for soft modes, at 1 mol/L. Each state is the lowest arrangement that was found for it, with no symmetry number or entropy of conformers, so values are for one bond. Changes of conformer and of hydrogen bonds, the moves of protons away from an intermediate's centre or within the reactants' and products' complexes, and a metal's uptake of water are all taken to be fast.", "barriers_and_rates": "The barrier is the largest rise in free energy along the path, from the separate reactants, their complex, or any intermediate that is reached before that rise's top. B3LYP-D4, with estimated thermal terms, judges which minima off the path are so reached. But where such a minimum seemed deep enough to raise the barrier, and its way in lay within about 30 kJ/mol of that top, ωB97M-V at 25 °C settles it for all methods. Every method's barrier is along the path that is lowest by ωB97M-V, which needn't be its own lowest. Rates are Eyring's, with no tunnelling or recrossing. The continuum is that of pure water at 25 °C at every temperature, which is a rough stand-in for a hot or concentrated bath, and its own entropy is counted in the energy. Bringing molecules together costs a gas's entropy here, so a barrier from the separate reactants probably grows too fast with temperature, by roughly 15 kJ/mol in 100 K, and these rates give no reliable activation energy."}, "known_errors": "These calculations missed their check against measurements, in every method. On 31 measured rates of molecules in water, ωB97M-V's barriers are 13 kJ/mol (17%) off on average, which is over a hundredfold in rate. It orders 49 of 53 clearly different pairs of molecules' rates rightly, but its differences are about as far off as the measured ones are large. Against 19 etch rates of Si, Ge and their compounds, each taken as one site's barrier, it's 27 kJ/mol (30%) off, and orders only 16 of 21 clear pairs rightly, so it doesn't predict selectivities. Its 22 activation energies are 30 kJ/mol (51%) too low on average. No molecule tested an oxidation, fluoride's attack on Si, or any bond of Si or Ge but Si–O, and nothing tested HfO₂, ZrO₂, a low-k film or any III–V compound but AlN. In our own tests, three new searches in place of the one, with an earlier and less thorough way of following them up, moved 102 barriers by 4 kJ/mol (6%) on average, 13 of them by over 10, and by at most 26. Converging and vibrating the structures again in a triple-zeta basis on every atom moved 21 smaller cases' barriers by 1.2 kJ/mol (1.4%) on average, and by at most 4. The forces leave out the grid's response. Adding it, on a finer grid, moved 34 structures' free energies by 0.3 kJ/mol on average (0.4% of a typical barrier), and by at most 3.", "separate_reactants": {"about": "The zero of every level is the cluster alone at 1 mol/L, and the etchant together with its waters at 1 mol/L, each in the continuum. That leaves out the coming together of HF and H₃O⁺ from a dilute bath, whose free energy is +21 kJ/mol by ωB97M-V at 1 mol/L, from three waters round each.", "cluster": {"centre": "Ge2", "centre's_charge": 1.76, "centre's_neighbours": [{"atoms": "Ge2–O6", "group": "O(Ge), which leaves", "length_ang": 1.757, "bond_order": 0.79, "charge": -0.94, "hydrogen_bonds_accepted": 0}, {"atoms": "Ge2–O1", "group": "OH", "length_ang": 1.782, "bond_order": 0.76, "charge": -0.87, "hydrogen_bonds_accepted": 0, "angle_from_the_leaving_atom": 114}, {"atoms": "Ge2–O3", "group": "OH", "length_ang": 1.782, "bond_order": 0.76, "charge": -0.87, "hydrogen_bonds_accepted": 0, "angle_from_the_leaving_atom": 103}, {"atoms": "Ge2–O4", "group": "O(Ge)", "length_ang": 1.758, "bond_order": 0.8, "charge": -0.94, "hydrogen_bonds_accepted": 0, "angle_from_the_leaving_atom": 114}], "highest_filled_eV": -10.686, "lowest_empty_eV": 0.555}, "etchant_with_its_waters": {"molecules": "HF + H₃O⁺ + 3 H₂O", "highest_filled_eV": -12.274, "imaginary_modes_counted_as_real_per_cm": ["30i"]}}, "mechanism": "associative: the centre takes a new group, and the bond breaks afterwards", "lowest_path_found": [{"point": "the reactants' complex", "molecules": "Ge₃H₈O₄ + F⁻ + 2 H₃O⁺ + 2 H₂O", "free_energy_at_25_C_kJ_per_mol": {"ωB97M-V": 18.0, "PBE0-D3(BJ)": 11.5, "r²SCAN-D4": 13.2, "LC-ωPBE-D3(BJ)": 17.2}, "energy_without_thermal_terms_by_ωB97M-V_kJ_per_mol": -61.5, "centre": "Ge2", "centre's_charge": 1.77, "centre's_neighbours": [{"atoms": "Ge2–O6", "group": "O(Ge), which leaves", "length_ang": 1.775, "bond_order": 0.74, "charge": -0.9, "hydrogen_bonds_accepted": 1}, {"atoms": "Ge2–O1", "group": "OH", "length_ang": 1.765, "bond_order": 0.81, "charge": -0.88, "hydrogen_bonds_accepted": 0, "angle_from_the_leaving_atom": 108}, {"atoms": "Ge2–O3", "group": "OH", "length_ang": 1.769, "bond_order": 0.8, "charge": -0.86, "hydrogen_bonds_accepted": 0, "angle_from_the_leaving_atom": 107}, {"atoms": "Ge2–O4", "group": "O(Ge)", "length_ang": 1.777, "bond_order": 0.74, "charge": -0.91, "hydrogen_bonds_accepted": 1, "angle_from_the_leaving_atom": 109}]}, {"point": "saddle 1", "what": "Between the two ends of its descents, Ge2–F8 forms and H27 moves from F8 to O11.", "unstable_mode_per_cm": "129i", "that_mode_mostly_changes": ["Ge2–F8", "O11–H27", "F8–H27"], "free_energy_at_25_C_kJ_per_mol": {"ωB97M-V": 27.0, "PBE0-D3(BJ)": 33.7, "r²SCAN-D4": 28.1, "LC-ωPBE-D3(BJ)": 35.8, "ωB97M-V in C-PCM": 26.1}, "energy_without_thermal_terms_by_ωB97M-V_kJ_per_mol": -40.6, "centre": "Ge2", "centre's_charge": 1.76, "centre's_neighbours": [{"atoms": "Ge2–O6", "group": "O(Ge), which leaves", "length_ang": 1.757, "bond_order": 0.78, "charge": -0.91, "hydrogen_bonds_accepted": 1}, {"atoms": "Ge2–O1", "group": "OH", "length_ang": 1.765, "bond_order": 0.8, "charge": -0.84, "hydrogen_bonds_accepted": 0, "angle_from_the_leaving_atom": 120}, {"atoms": "Ge2–O3", "group": "OH", "length_ang": 1.757, "bond_order": 0.82, "charge": -0.87, "hydrogen_bonds_accepted": 0, "angle_from_the_leaving_atom": 116}, {"atoms": "Ge2–O4", "group": "OH(Ge)", "length_ang": 1.868, "bond_order": 0.55, "charge": -0.78, "hydrogen_bonds_accepted": 0, "angle_from_the_leaving_atom": 100}, {"atoms": "Ge2–F8", "group": "FH", "length_ang": 2.428, "bond_order": 0.14, "charge": -0.56, "hydrogen_bonds_accepted": 0, "angle_from_the_leaving_atom": 83}], "other_changing_bonds": [{"atoms": "F8–H27", "length_ang": 1.097, "bond_order": 0.45}, {"atoms": "O11–H27", "length_ang": 1.261, "bond_order": 0.37}]}, {"point": "intermediate 1", "what": "an adduct", "molecules": "Ge₃H₉O₄F + H₃O⁺ + 3 H₂O", "free_energy_at_25_C_kJ_per_mol": {"ωB97M-V": 0.8, "PBE0-D3(BJ)": 8.4, "r²SCAN-D4": 0.7, "LC-ωPBE-D3(BJ)": 9.3, "ωB97M-V in C-PCM": 5.0}, "energy_without_thermal_terms_by_ωB97M-V_kJ_per_mol": -81.1, "note": "It's the same molecule as intermediate 2, but for its conformer and any protons away from the centre, with a like group named as the one that leaves. So no saddle need be crossed between them.", "centre": "Ge2", "centre's_charge": 1.76, "centre's_neighbours": [{"atoms": "Ge2–O6", "group": "O(Ge), which leaves", "length_ang": 1.782, "bond_order": 0.74, "charge": -0.92, "hydrogen_bonds_accepted": 1}, {"atoms": "Ge2–O1", "group": "OH", "length_ang": 1.784, "bond_order": 0.76, "charge": -0.86, "hydrogen_bonds_accepted": 0, "angle_from_the_leaving_atom": 122}, {"atoms": "Ge2–O3", "group": "OH", "length_ang": 1.811, "bond_order": 0.69, "charge": -0.81, "hydrogen_bonds_accepted": 1, "angle_from_the_leaving_atom": 117}, {"atoms": "Ge2–O4", "group": "OH(Ge)", "length_ang": 1.979, "bond_order": 0.42, "charge": -0.78, "hydrogen_bonds_accepted": 0, "angle_from_the_leaving_atom": 91}, {"atoms": "Ge2–F8", "group": "F", "length_ang": 1.857, "bond_order": 0.48, "charge": -0.6, "hydrogen_bonds_accepted": 1, "angle_from_the_leaving_atom": 92}]}, {"point": "intermediate 2", "what": "an adduct", "molecules": "Ge₃H₉O₄F + H₃O⁺ + 3 H₂O", "free_energy_at_25_C_kJ_per_mol": {"ωB97M-V": -1.3, "PBE0-D3(BJ)": 6.5, "r²SCAN-D4": -1.0, "LC-ωPBE-D3(BJ)": 7.5, "ωB97M-V in C-PCM": 1.0}, "energy_without_thermal_terms_by_ωB97M-V_kJ_per_mol": -83.7, "note": "It's the same molecule as intermediate 1, but for its conformer and any protons away from the centre, with a like group named as the one that leaves. So no saddle need be crossed between them.", "centre": "Ge2", "centre's_charge": 1.76, "centre's_neighbours": [{"atoms": "Ge2–O6", "group": "OH(Ge), which leaves", "length_ang": 1.956, "bond_order": 0.44, "charge": -0.78, "hydrogen_bonds_accepted": 0}, {"atoms": "Ge2–O1", "group": "OH", "length_ang": 1.802, "bond_order": 0.72, "charge": -0.83, "hydrogen_bonds_accepted": 1, "angle_from_the_leaving_atom": 89}, {"atoms": "Ge2–O3", "group": "OH", "length_ang": 1.784, "bond_order": 0.76, "charge": -0.85, "hydrogen_bonds_accepted": 0, "angle_from_the_leaving_atom": 86}, {"atoms": "Ge2–O4", "group": "O(Ge)", "length_ang": 1.791, "bond_order": 0.71, "charge": -0.9, "hydrogen_bonds_accepted": 1, "angle_from_the_leaving_atom": 91}, {"atoms": "Ge2–F8", "group": "F", "length_ang": 1.874, "bond_order": 0.47, "charge": -0.61, "hydrogen_bonds_accepted": 1, "angle_from_the_leaving_atom": 177}]}, {"point": "saddle 2", "what": "Between the two ends of its descents, Ge2–O6 breaks.", "unstable_mode_per_cm": "31i", "that_mode_mostly_changes": ["Ge2–O6"], "free_energy_at_25_C_kJ_per_mol": {"ωB97M-V": 12.6, "PBE0-D3(BJ)": 15.0, "r²SCAN-D4": 14.4, "LC-ωPBE-D3(BJ)": 17.7, "ωB97M-V in C-PCM": 19.8}, "energy_without_thermal_terms_by_ωB97M-V_kJ_per_mol": -61.9, "centre": "Ge2", "centre's_charge": 1.83, "centre's_neighbours": [{"atoms": "Ge2–O6", "group": "OH(Ge), which leaves", "length_ang": 2.947, "bond_order": 0.05, "charge": -0.81, "hydrogen_bonds_accepted": 2}, {"atoms": "Ge2–O1", "group": "OH", "length_ang": 1.765, "bond_order": 0.79, "charge": -0.85, "hydrogen_bonds_accepted": 0, "angle_from_the_leaving_atom": 81}, {"atoms": "Ge2–O3", "group": "OH", "length_ang": 1.768, "bond_order": 0.77, "charge": -0.82, "hydrogen_bonds_accepted": 1, "angle_from_the_leaving_atom": 69}, {"atoms": "Ge2–O4", "group": "O(Ge)", "length_ang": 1.75, "bond_order": 0.8, "charge": -0.9, "hydrogen_bonds_accepted": 1, "angle_from_the_leaving_atom": 82}, {"atoms": "Ge2–F8", "group": "F", "length_ang": 1.761, "bond_order": 0.62, "charge": -0.58, "hydrogen_bonds_accepted": 0, "angle_from_the_leaving_atom": 168}]}, {"point": "the products' complex", "molecules": "Ge₂H₅O₃F + GeH₄O + H₃O⁺ + 3 H₂O", "free_energy_at_25_C_kJ_per_mol": {"ωB97M-V": 7.5, "PBE0-D3(BJ)": 5.0, "r²SCAN-D4": 7.7, "LC-ωPBE-D3(BJ)": 10.3, "ωB97M-V in C-PCM": 9.6}, "energy_without_thermal_terms_by_ωB97M-V_kJ_per_mol": -62.1, "centre": "Ge2", "centre's_charge": 1.84, "centre's_neighbours": [{"atoms": "Ge2–O6", "group": "OH(Ge), which leaves", "length_ang": 3.71, "bond_order": 0, "charge": -0.79, "hydrogen_bonds_accepted": 2}, {"atoms": "Ge2–O1", "group": "OH", "length_ang": 1.764, "bond_order": 0.8, "charge": -0.86, "hydrogen_bonds_accepted": 0}, {"atoms": "Ge2–O3", "group": "OH", "length_ang": 1.758, "bond_order": 0.8, "charge": -0.84, "hydrogen_bonds_accepted": 1}, {"atoms": "Ge2–O4", "group": "O(Ge)", "length_ang": 1.746, "bond_order": 0.81, "charge": -0.91, "hydrogen_bonds_accepted": 1}, {"atoms": "Ge2–F8", "group": "F", "length_ang": 1.762, "bond_order": 0.62, "charge": -0.57, "hydrogen_bonds_accepted": 0}], "imaginary_modes_counted_as_real_per_cm": ["12i"]}], "barrier": {"at_25_C_kJ_per_mol": {"ωB97M-V": 27.0, "PBE0-D3(BJ)": 33.7, "r²SCAN-D4": 28.1, "LC-ωPBE-D3(BJ)": 35.8}, "range_over_the_methods_kJ_per_mol": 11.6, "that_range_as_percent_of_ωB97M-V's_barrier": 43, "by_ωB97M-V_it_runs": "from the separate reactants to saddle 1", "its_parts_by_ωB97M-V_kJ_per_mol": {"energy_in_a_vacuum": -147.2, "the_continuum": 106.7, "zero_point_energy": 9.5, "thermal_enthalpy": -1.3, "minus_T_times_entropy": 59.3}, "the_same_rise_by_the_structures'_B3LYP-D4_kJ_per_mol": 22.7}, "rates": [{"celsius": 25, "barrier_by_ωB97M-V_kJ_per_mol": 27.0, "log10_of_the_rate_per_second_with_1_mol_per_L_of_etchant_with_its_parts_together": {"ωB97M-V": 8.1, "PBE0-D3(BJ)": 6.9, "r²SCAN-D4": 7.9, "LC-ωPBE-D3(BJ)": 6.5, "ωB97M-V in C-PCM": 6.0}}, {"celsius": 80, "barrier_by_ωB97M-V_kJ_per_mol": 38.0, "log10_of_the_rate_per_second_with_1_mol_per_L_of_etchant_with_its_parts_together": {"ωB97M-V": 7.2, "PBE0-D3(BJ)": 6.3, "r²SCAN-D4": 7.1, "LC-ωPBE-D3(BJ)": 5.9, "ωB97M-V in C-PCM": 5.5}}], "another_path": {"mechanism": "associative: the centre takes a new group, and the bond breaks afterwards", "points": ["the reactants' complex", {"point": "saddle 3", "what": "Between the two ends of its descents, Ge2–F8 forms, H21 moves from F8 to O12, H22 moves from O11 to O6 and H28 moves from O10 to O11.", "unstable_mode_per_cm": "161i", "that_mode_mostly_changes": ["F8–H21", "Ge2–F8", "O12–H21"], "free_energy_at_25_C_kJ_per_mol": {"ωB97M-V": 33.9, "PBE0-D3(BJ)": 34.3, "r²SCAN-D4": 25.7, "LC-ωPBE-D3(BJ)": 38.4, "ωB97M-V in C-PCM": 40.5}, "energy_without_thermal_terms_by_ωB97M-V_kJ_per_mol": -39.7, "centre": "Ge2", "centre's_charge": 1.74, "centre's_neighbours": [{"atoms": "Ge2–O6", "group": "O(Ge), which leaves", "length_ang": 1.808, "bond_order": 0.66, "charge": -0.89, "hydrogen_bonds_accepted": 1}, {"atoms": "Ge2–O1", "group": "OH", "length_ang": 1.788, "bond_order": 0.74, "charge": -0.83, "hydrogen_bonds_accepted": 1, "angle_from_the_leaving_atom": 98}, {"atoms": "Ge2–O3", "group": "OH", "length_ang": 1.776, "bond_order": 0.78, "charge": -0.85, "hydrogen_bonds_accepted": 0, "angle_from_the_leaving_atom": 100}, {"atoms": "Ge2–O4", "group": "O(Ge)", "length_ang": 1.774, "bond_order": 0.75, "charge": -0.91, "hydrogen_bonds_accepted": 1, "angle_from_the_leaving_atom": 101}, {"atoms": "Ge2–F8", "group": "F", "length_ang": 2.347, "bond_order": 0.18, "charge": -0.59, "hydrogen_bonds_accepted": 1, "angle_from_the_leaving_atom": 176}], "other_changing_bonds": [{"atoms": "O6–H22", "length_ang": 1.468, "bond_order": 0.21}, {"atoms": "F8–H21", "length_ang": 1.17, "bond_order": 0.38}, {"atoms": "O10–H28", "length_ang": 1.421, "bond_order": 0.26}, {"atoms": "O11–H22", "length_ang": 1.049, "bond_order": 0.61}, {"atoms": "O11–H28", "length_ang": 1.073, "bond_order": 0.57}, {"atoms": "O12–H21", "length_ang": 1.181, "bond_order": 0.44}]}, "intermediate 2", "saddle 2", "the products' complex"], "barrier_at_25_C_kJ_per_mol": {"ωB97M-V": 33.9, "PBE0-D3(BJ)": 34.3, "r²SCAN-D4": 25.7, "LC-ωPBE-D3(BJ)": 38.4, "ωB97M-V in C-PCM": 40.5}}, "net_reaction": {"about": "That bond's reaction with the neutral reagent, between separate molecules in the continuum with no explicit water, each at 1 mol/L but for water, which is pure. Against eight measured equilibria, ωB97M-V's net reactions are 28 kJ/mol (109%) too favourable for the four in which HF replaces a borate's OH, and 6 (47%) off on average for the rest. Against the NBS tables (Wagman et al., J. Phys. Chem. Ref. Data 11, Suppl. 2, 1982), ωB97M-V in SMD hydrates a lone HF 14 kJ/mol (43%) too weakly, and a water 4 kJ/mol (16%) too strongly, which by itself makes the side with HF too high.", "smiles": "F + [OH][Ge]([OH])([O][GeH3])[O][GeH3] >> [OH][GeH3] + [OH][Ge]([OH])([F])[O][GeH3]", "free_energy_at_25_C_kJ_per_mol": {"ωB97M-V": -23.9, "PBE0-D3(BJ)": -23.2, "r²SCAN-D4": -27.5, "LC-ωPBE-D3(BJ)": -21.8, "CCSD(T)": -19.5, "ωB97M-V in C-PCM": -19.9}, "energy_without_thermal_terms_by_ωB97M-V_kJ_per_mol": -15.8}, "other_saddles_or_held_points": {"about": "These are the structures' own B3LYP-D4 energies, with no thermal terms, above the reactants' complex. None is on the paths above.", "list": [{"between": ["an adduct", "an adduct"], "is_a_saddle": true, "energy_kJ_per_mol": 9.6, "changing_bonds_ang": ["O–H 1.11", "O–H 1.34"]}, {"between": ["intermediate 2", "an adduct"], "is_a_saddle": true, "energy_kJ_per_mol": 15.6, "changing_bonds_ang": ["O–H 1.18", "O–H 1.24"]}, {"between": ["intermediate 1", "an adduct"], "is_a_saddle": true, "energy_kJ_per_mol": 30.0, "changing_bonds_ang": ["O–H 1.37", "O–H 1.21", "O–H 1.09", "O–H 1.21"]}, {"between": ["the reactants' complex", "an adduct"], "is_a_saddle": true, "energy_kJ_per_mol": 30.8, "changing_bonds_ang": ["Ge–F 2.29", "F–H 1.20", "O–H 1.15"]}, {"between": ["an adduct", "an adduct"], "is_a_saddle": true, "energy_kJ_per_mol": 31.6, "changing_bonds_ang": ["O–H 1.26", "O–H 1.09", "O–H 1.38", "O–H 1.16"]}, {"between": ["intermediate 2", "an adduct"], "is_a_saddle": true, "energy_kJ_per_mol": 32.1, "changing_bonds_ang": ["O–H 1.23", "O–H 1.19"]}]}, "starts_in_the_search": 9159, "series": ["Ge(OH)–OGeH₃, with OH or OGeH₃ on the centre, in which what changes is the number of OGeH₃ groups on the centre", "Ge(OGeH₃)(OH)₂–OGeH₃ with each etchant"], "structures_ang": {"the separate cluster": ["O -1.786 -1.511 1.162", "Ge -1.208 -0.188 0.117", "O -2.558 0.768 -0.544", "O -0.301 -1.041 -1.124", "Ge 1.072 -0.433 -2.169", "O -0.264 1.023 0.970", "Ge 1.328 0.839 1.852", "H -2.371 -1.189 1.867", "H -3.174 0.222 -1.059", "H 2.265 -0.164 -1.240", "H 1.317 -1.597 -3.135", "H 0.587 0.843 -2.875", "H 1.743 -0.637 1.767", "H 1.042 1.293 3.290", "H 2.304 1.771 1.123"], "the reactants' complex": ["O 2.326 1.551 1.200", "Ge 1.579 -0.032 1.426", "O 2.173 -0.792 2.908", "O 1.890 -1.011 -0.024", "Ge 1.875 -2.844 -0.247", "O -0.171 0.194 1.622", "Ge -1.509 -1.080 1.669", "F 1.072 2.629 -0.952", "O 1.058 0.411 -2.047", "O -0.924 2.381 0.426", "O -1.364 -0.382 -2.202", "O -2.939 1.592 -1.049", "H 1.962 2.017 0.407", "H 3.109 -1.047 2.856", "H 0.930 -3.062 -1.433", "H 3.330 -3.216 -0.554", "H 1.358 -3.442 1.066", "H -1.245 -2.040 0.502", "H -1.403 -1.758 3.039", "H -2.774 -0.236 1.491", "H -0.101 2.549 -0.204", "H 1.451 -0.183 -1.326", "H 1.067 1.367 -1.650", "H 0.070 0.116 -2.130", "H -0.680 1.546 0.951", "H -1.719 2.136 -0.147", "H -1.441 -1.159 -1.624", "H -1.971 0.289 -1.810", "H -3.676 1.264 -0.507", "H -3.331 2.242 -1.656"], "saddle 1": ["O -2.358 1.574 0.251", "Ge -0.768 0.840 0.029", "O 0.325 1.583 -1.129", "O -0.067 1.552 1.607", "Ge -0.968 2.099 3.172", "O -0.534 -0.875 0.330", "Ge -1.751 -2.253 0.272", "F -1.943 0.013 -1.928", "O 2.365 0.939 1.852", "O 2.146 -1.308 0.324", "O -0.422 -1.137 -3.314", "O 1.878 -0.394 -2.220", "H -2.962 1.327 -0.468", "H 0.906 0.920 -1.582", "H -1.598 3.437 2.788", "H 0.187 2.192 4.168", "H -1.970 0.978 3.447", "H -1.328 -3.130 1.458", "H -1.553 -2.947 -1.079", "H -3.143 -1.637 0.443", "H 2.147 -0.831 -1.373", "H 0.952 1.341 1.730", "H 2.944 1.580 1.410", "H 2.430 0.106 1.318", "H 2.455 -2.179 0.615", "H 1.160 -1.319 0.402", "H -1.250 -0.514 -2.596", "H 0.494 -0.916 -2.975", "H 2.689 -0.224 -2.723", "H -0.462 -0.817 -4.230"], "intermediate 1": ["O -1.962 2.062 -0.452", "Ge -0.654 0.857 -0.587", "O 1.044 1.354 -0.973", "O -0.304 1.220 1.327", "Ge -1.055 2.447 2.510", "O -0.936 -0.868 -0.242", "Ge -2.067 -1.504 1.060", "F -0.943 0.612 -2.405", "O 1.490 -2.052 -0.003", "O 1.598 -0.325 2.198", "O 0.660 -1.069 -3.788", "O 2.377 -0.638 -1.957", "H -2.392 2.203 -1.311", "H 1.483 1.728 -0.190", "H -0.793 3.820 1.891", "H -0.266 2.183 3.796", "H -2.534 2.072 2.603", "H -3.177 -0.461 1.243", "H -1.226 -1.705 2.327", "H -2.572 -2.827 0.471", "H 1.968 0.222 -1.593", "H 0.546 -1.771 -0.127", "H 1.496 -3.022 0.009", "H 1.658 -1.034 1.518", "H 0.419 0.624 1.720", "H 1.363 -0.780 3.021", "H 0.885 -0.708 -4.660", "H -0.018 -0.460 -3.414", "H 2.143 -1.317 -1.229", "H 1.770 -0.864 -2.763"], "intermediate 2": ["O -0.713 -1.503 -0.931", "Ge 0.285 -0.029 -1.212", "O 0.280 0.868 -2.753", "O 1.211 0.586 0.193", "Ge 1.246 2.329 0.789", "O -1.266 1.056 -0.717", "Ge -2.257 2.266 -1.736", "F 1.726 -1.091 -1.765", "O 1.584 -1.323 1.848", "O -0.941 -1.895 1.759", "O -2.223 0.554 1.642", "O 2.667 -2.834 0.093", "H -0.238 -2.289 -1.248", "H 0.983 0.548 -3.340", "H 1.110 3.219 -0.451", "H 0.090 2.495 1.780", "H 2.622 2.426 1.460", "H -2.738 1.480 -2.956", "H -1.295 3.408 -2.059", "H -3.376 2.652 -0.764", "H 2.439 -2.265 -0.677", "H -1.658 0.868 0.203", "H 0.624 -1.645 1.945", "H 1.492 -0.490 1.251", "H -0.972 -1.900 0.768", "H -1.317 -2.738 2.057", "H -1.874 -0.344 1.844", "H -3.188 0.456 1.622", "H 3.636 -2.866 0.120", "H 2.063 -1.999 1.235"], "saddle 2": ["O -0.322 -3.078 1.162", "Ge -0.927 -1.885 0.011", "O -1.935 -0.591 0.671", "O 0.237 -1.325 -1.169", "Ge 1.511 -2.289 -2.107", "O 0.625 -0.104 1.772", "Ge 2.407 -0.169 1.280", "F -2.141 -2.827 -0.851", "O -0.309 2.474 1.827", "O 0.375 1.272 -1.978", "O -1.172 2.725 -0.572", "O -3.321 1.318 -0.725", "H 0.477 -2.770 1.623", "H -1.369 -0.022 1.225", "H 0.846 -2.639 -3.443", "H 2.664 -1.292 -2.239", "H 1.847 -3.517 -1.255", "H 3.210 0.326 2.492", "H 2.470 0.777 0.081", "H 2.713 -1.629 0.924", "H 0.294 0.341 -1.651", "H 0.093 1.569 1.869", "H -2.969 0.534 -0.242", "H 0.407 3.091 2.043", "H -0.832 2.660 0.397", "H 0.493 -0.495 2.651", "H -0.523 2.160 -1.147", "H -2.075 2.242 -0.616", "H 1.303 1.511 -1.826", "H -4.078 1.630 -0.204"], "the products' complex": ["O 0.209 -3.499 -0.573", "Ge -0.551 -1.913 -0.710", "O -1.154 -1.217 0.789", "O 0.520 -0.847 -1.584", "Ge 2.088 -1.200 -2.500", "O 0.751 0.052 2.155", "Ge 2.483 -0.277 1.574", "F -2.022 -2.097 -1.663", "O -0.037 2.624 1.758", "O -0.482 1.634 -2.121", "O -1.795 2.449 -0.086", "O -3.287 0.470 0.574", "H -0.291 -4.115 -0.010", "H -0.441 -0.741 1.311", "H 1.700 -2.102 -3.678", "H 2.534 0.203 -2.919", "H 3.033 -1.879 -1.505", "H 2.547 -1.773 1.247", "H 3.405 0.130 2.729", "H 2.599 0.619 0.342", "H -0.132 0.726 -1.942", "H 0.253 1.697 1.963", "H -2.586 -0.213 0.716", "H -0.390 2.979 2.590", "H -1.286 2.124 -0.921", "H 0.630 -0.202 3.085", "H -2.435 1.695 0.191", "H -1.102 2.545 0.672", "H -1.033 1.547 -2.915", "H -3.727 0.579 1.432"], "saddle 3": ["O -0.758 -1.653 -0.949", "Ge -0.060 -0.023 -1.184", "O 0.258 0.554 -2.833", "O 1.031 0.511 0.109", "Ge 1.099 2.234 0.754", "O -1.538 0.945 -0.803", "Ge -2.444 2.133 -1.869", "F 1.774 -1.369 -1.765", "O 1.423 -1.417 1.939", "O -1.328 -1.777 1.747", "O -2.331 0.489 1.537", "O 2.652 -2.658 -0.007", "H -0.128 -2.339 -1.224", "H 1.034 0.104 -3.206", "H 0.842 3.172 -0.431", "H 0.027 2.347 1.847", "H 2.522 2.333 1.314", "H -2.920 1.358 -3.105", "H -1.467 3.263 -2.215", "H -3.594 2.590 -0.964", "H 2.244 -2.004 -0.902", "H -2.034 0.743 0.563", "H 1.933 -1.122 2.709", "H 1.308 -0.620 1.356", "H -0.396 -1.697 2.056", "H -1.217 -1.925 0.776", "H -1.908 1.125 2.143", "H -1.898 -0.476 1.715", "H 3.617 -2.561 0.056", "H 2.258 -2.260 0.837"]}, "run_times": ["search by a learned potential (OrbMol-v2) plus a model of solvation (30 atoms): 676 s on 32 vCPUs (AMD EPYC).", "convergence of saddles, with the descents to their ends, by B3LYP-D4 in C-PCM water, in PySCF, 9 runs (30 atoms): 380 to 1,494 s each on 16 vCPUs (AMD EPYC).", "relaxation of the lowest candidates by B3LYP-D4 in C-PCM water, in PySCF, 5 runs (30 atoms): 394 to 1,118 s each on 16 vCPUs (AMD EPYC).", "vibrations by B3LYP-D4 in C-PCM water, in PySCF, 7 runs (30 atoms): 884 to 1,319 s each on 32 vCPUs (AMD EPYC, Intel Xeon).", "def2-TZVPD single points in PySCF, in four functionals in SMD water, and in ωB97M-V also in C-PCM and a vacuum, 9 runs (30 atoms): 738 to 1,048 s each on 8 vCPUs (AMD EPYC, Intel Xeon).", "search by a learned potential (OrbMol-v2) plus a model of solvation, 3 runs (11 to 15 atoms): 97 to 392 s each on 16 vCPUs (AMD EPYC).", "relaxation of the lowest candidates by B3LYP-D4 in C-PCM water, in PySCF (15 atoms): 346 s on 8 vCPUs (Intel Xeon).", "vibrations by B3LYP-D4 in C-PCM water, in PySCF (15 atoms): 183 s on 16 vCPUs (AMD EPYC).", "relaxation of the lowest candidates by B3LYP-D4 in C-PCM water, in PySCF, 4 runs (2 to 15 atoms): 12 to 394 s each on 4 vCPUs (AMD EPYC, Intel Xeon).", "vibrations by B3LYP-D4 in C-PCM water, in PySCF, 4 runs (2 to 15 atoms): 7 to 311 s each on 4 vCPUs (AMD EPYC).", "search by a learned potential (OrbMol-v2) plus a model of solvation, 2 runs (2 to 6 atoms): 11 to 14 s each on 4 vCPUs (AMD EPYC).", "def2-TZVPD single points in PySCF, in four functionals in SMD water, and in ωB97M-V also in C-PCM and a vacuum, 5 runs (2 to 15 atoms): 11 to 378 s each on 4 vCPUs (AMD EPYC)."]}